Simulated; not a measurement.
{"formula": "BaPdO3", "space_group": "P6_3mc", "property": "Seebeck coefficient against doping and temperature", "of": {"carriers": "electrons"}, "method": {"name": "Boltzmann equation at a constant relaxation time, on HSE06's bands with spin–orbit coupling, as our own script fitted them to its levels and r²SCAN's", "program": "The DFT code and BoltzTraP2 26.3.1", "known_error": "In our only tests with gaps over 1 eV in r²SCAN, on three oxides and TiCoSb, whose gaps reach 2.2 eV, it fell short of all 14 measured coefficients, typically by a third."}, "notes": ["BoltzTraP2 interpolated the bands from 119 k-points that symmetry leaves distinct, and misses further points near the edges by about 4 meV.", "Each mass is that of one parabolic band with as many electrons and the same conductivity or Seebeck coefficient.", "The values without an axis are for grains of all orientations side by side.", "While one sign of carrier conducts, the coefficient depends on how the relaxation time changes with energy, and not on its length. The second set of values has scattering in proportion to the density of states, which in doped crystals missed measurements by more, nearly always falling short, and sometimes had the wrong sign.", "Doping only moves the Fermi level in the static crystal's bands, which is crude at 10²¹ per cm³. Phonon drag and polarons are left out, and whether the crystal can be so doped or so heated isn't calculated.", "The remaining notes are on the crystal's structure and ground state.", "In our tests on compounds of Rh, Ir, Pd, Pt or Au with oxygen or a halogen, the gap in r²SCAN was typically 30 to 50% narrower than HSE06's, which may itself be too wide."], "caution": "Some of these results are doubtful; see the notes after them.", "values": {"net_doping_per_cm3": [1e+18, 1e+19, 1e+20, 1e+21], "seebeck_coefficient_microvolt_per_K": {"300 K": [-704, -506, -309, -127], "600 K": [-784, -586, -388, -195], "900 K": [-828, -630, -432, -236]}, "seebeck_coefficient_with_scattering_by_density_of_states_microvolt_per_K": {"300 K": [-642, -444, -250, -85], "600 K": [-736, -538, -340, -151], "900 K": [-786, -588, -390, -196]}, "seebeck_coefficient_by_axis_microvolt_per_K": {"a": {"300 K": [-702, -504, -307, -120], "600 K": [-780, -582, -384, -191], "900 K": [-827, -628, -430, -235]}, "c": {"300 K": [-705, -507, -311, -134], "600 K": [-788, -589, -392, -198], "900 K": [-830, -631, -433, -237]}}, "conductivity_over_relaxation_time_1e18_per_ohm_m_s": {"300 K": [0.013, 0.13, 1.3, 11], "600 K": [0.0089, 0.089, 0.88, 7.9], "900 K": [0.0065, 0.065, 0.65, 6.0]}, "conductivity_over_relaxation_time_by_axis_1e18_per_ohm_m_s": {"a": {"300 K": [0.0091, 0.091, 0.89, 7.3], "600 K": [0.0059, 0.059, 0.58, 5.1], "900 K": [0.0042, 0.042, 0.42, 3.9]}, "c": {"300 K": [0.022, 0.22, 2.1, 18], "600 K": [0.015, 0.15, 1.5, 14], "900 K": [0.011, 0.11, 1.1, 10]}}, "fermi_level_above_the_conduction_band_bottom_eV": {"300 K": [-0.15, -0.09, -0.03, 0.04], "600 K": [-0.37, -0.25, -0.13, 0.0], "900 K": [-0.6, -0.42, -0.25, -0.06]}, "conductivity_mass_in_electron_masses": {"300 K": [2.1, 2.1, 2.2, 2.6], "600 K": [3.2, 3.2, 3.2, 3.5], "900 K": [4.3, 4.3, 4.4, 4.7]}, "seebeck_mass_in_electron_masses": {"300 K": [5.1, 5.1, 5.1, 4.9], "600 K": [4.8, 4.8, 4.7, 4.6], "900 K": [4.5, 4.5, 4.5, 4.4]}, "highest_power_factor_over_relaxation_time_1e10_W_per_m_K2_s": {"300 K": 19, "600 K": 30, "900 K": 34}, "doping_at_that_power_factor_per_cm3": {"300 K": 5e+20, "600 K": 1e+21, "900 K": 1e+21}, "seebeck_coefficient_at_that_power_factor_microvolt_per_K": {"300 K": -173, "600 K": -195, "900 K": -236}, "gap_of_these_bands_eV": 3.32}, "structure": {"cell": {"a": 5.72, "c": 5.326}, "sites": [["Ba", "2b", "1/3", "2/3", 0], ["Pd", "2a", 0, 0, 0.1528], ["O", "6c", 0.1525, 0.8475, 0.401]], "relaxed_in": "r²SCAN", "starting_structure": "a calculated one from the Open Quantum Materials Database"}, "ground_state": {"method": "r²SCAN", "program": "dft", "energy_above_hull_meV_per_atom": 16, "magnetic_order": "none"}, "notes_on_the_results": {"notes": ["The bands are r²SCAN's, corrected by a fit to HSE06's own levels at 40 k-points. Near the edges the fit misses a point that is left out of it by about 7 meV, on average.", "The bands have a gap of 3.32 eV, against a gap of 1.96 eV in r²SCAN with spin–orbit coupling.", "Within 0.3 eV of their bottom, the conduction bands have minima at a point near k = (0.5, 0, 0.36) (6 valleys), at L (one valley, in one spin–orbit branch, 0.15 eV higher), at L (3 valleys, in one spin–orbit branch, 0.15 eV higher), at M (3 valleys, 0.19 eV higher) and further off at other points. Here k is in the reciprocal axes of the conventional cell. Valleys with a barrier of under 15 meV between them count as one. Where the coupling parts the spins, a valley that is named for a point may lie beside it.", "The highest power factor is sought among the dopings of 10¹⁷ to 10²¹ per cm³ that give the coefficient the carriers' own sign, and leave the Fermi level within 0.5 eV of the gap. At 600 and 900 K it is still rising at one of those limits.", "The remaining notes are on the crystal's structure and ground state.", "The crystal lies 16 meV per atom above another structure of this formula, one built by analogy with a form of BaMnO₃, in space group P6_3cm."]}, "run_times": {"this_property": ["r²SCAN+SOC single point with band energies, 3 runs (10 atoms, 80 k-points): from 9 s (bands at 51 k-points) to 32 s (bands at 80 k-points) on 16 vCPUs, summing to 62 s.", "r²SCAN+SOC single point with band energies (10 atoms, 80 k-points, bands at 9 k-points): 23 s on 4 vCPUs (Intel Xeon).", "Gaussian-process model of a hybrid's correction to the bands, 3 runs: 1 to 2 s each on 4 vCPUs (Intel Xeon), summing to 5 s.", "HSE06+SOC single point with band energies, 2 runs (10 atoms, 36 k-points, light settings): 3.1 min (bands at 13 k-points) and 3.9 min (bands at 18 k-points) on 16 vCPUs (Intel Xeon).", "BoltzTraP2, band interpolation and Boltzmann transport (10 atoms, 24 bands, 119 irreducible k-points): 8 s on 4 vCPUs (Intel Xeon).", "BoltzTraP2, band interpolation and search for valleys (10 atoms, 24 bands, 119 irreducible k-points): 2 s on 4 vCPUs (Intel Xeon).", "Together these used 2.2 vCPU-hours."]}}